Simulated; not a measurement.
{"formula": "BaPd3F9", "space_group": "C222_1", "property": "refractive index and optical absorption", "method": {"name": "r²SCAN by independent particles, moved to HSE06's gap, without excitons, local fields, phonons or spin–orbit coupling", "program": "dft", "known_error": "We have no test on magnets, and in our tests on 54 other crystals with direct gaps over 1.2 eV, it missed the refractive index measured below the gap by 3% on average."}, "notes": ["The onsets share the error of HSE06's gap. In our one test on a magnet of a 4d or 5d metal HSE06's gap was about 2 eV wider than the measured one, and in 44 magnetic insulators of 3d metals it missed by 0.7 eV on average.", "The remaining notes are on the crystal's structure and ground state.", "r²SCAN can choose the wrong magnetic order, or give one to a crystal that really has none."], "caution": "Some of these results are doubtful; see the notes after them.", "values": {"refractive_index_at_long_wavelengths": 2.22, "electronic_permittivity": 4.95, "refractive_index_at_589_nm": 2.12, "refractive_index_at_589_nm_by_polarisation": {"along a": 1.92, "along b": 2.21, "along c": 2.23}, "birefringence_at_long_wavelengths": 0.477, "birefringence_at_589_nm": 0.308, "abbe_number": null, "onset_of_direct_absorption_at_1_per_μm_eV": 1.13, "onset_above_band_gap_eV": 0.0, "onset_of_direct_absorption_at_10_per_μm_eV": 1.13, "direct_absorption_at_589_nm_per_μm": 1.2, "efficiency_of_an_ideal_solar_cell_0.5_μm_thick_by_direct_absorption_percent": 25.2}, "structure": {"cell": {"a": 8.093, "b": 12.876, "c": 7.939}, "sites": [["Ba", "4b", 0, 0.0993, 0.25], ["Pd", "4b", 0, 0.7981, 0.25], ["Pd", "8c", 0.0948, 0.3995, 0.3905], ["F", "4a", 0.5538, 0, 0], ["F", "8c", 0.0114, 0.2836, 0.9957], ["F", "8c", 0.0055, 0.0844, 0.5769], ["F", "8c", 0.2052, 0.4762, 0.6943], ["F", "8c", 0.2329, 0.2942, 0.2785]], "relaxed_in": "r²SCAN", "starting_structure": "a calculated one from the Alexandria database"}, "ground_state": {"method": "r²SCAN", "program": "dft", "energy_above_hull_meV_per_atom": 85, "magnetic_order": "antiferromagnetic"}, "notes_on_the_results": {"notes": ["Every transition is moved up by 0.76 eV, which makes the least direct gap 1.13 eV, as in HSE06. That is also its band gap.", "The transition across r²SCAN's least direct gap is weak: its Kane energy 2|p|²/m is 0.03 eV, as a mean over polarisations (0.00 along a, 0.00 along b and 0.10 along c). Several states lie at each end, and the Kane energy is summed over those at one end. The first transition at that point whose mean Kane energy is 1 eV or more lies 2.12 eV higher. But absorption is strong just above that gap, so the transition across the least direct gap doesn't describe the edge.", "Some polarisation reaches 1 per μm at 1.13 eV, and at 1.45 eV all of them do, a spread of 0.32 eV. By axis, it is first reached at 1.43 eV along a, 1.13 eV along b and 1.13 eV along c. In between, the strongest absorption falls back to 0.00 per μm, at 1.38 eV.", "Up to 8 eV, the mean ε₂, smoothed by 0.1 eV, has peaks of 2.5 at 1.5 eV, 2.7 at 2.5 eV, 4.8 at 3.3 eV and 3.1 at 6.7 eV.", "Light of 589 nm lies above the direct gap, so the index there is the real part of a complex one, which we haven't tested and which can change fast with the wavelength. The mean index rises by 0.3112 from 656 to 486 nm, for an Abbe number of 3.7, which doesn't count, since the crystal absorbs at or near those wavelengths.", "Sunlight (AM1.5G) offers 43.3 mA/cm² above the band gap of 1.13 eV, of which a film 500 nm thick on a mirror, with no reflection at its front, absorbs 32.9. With only the radiative loss of a perfect absorber with that gap, a film's efficiency would be 25.2%. That is as uncertain as the absorption near the edge.", "The shift exceeds the gap that it corrects, so the strength of the absorption near the edge is uncertain. Where that absorption is strong, the index is uncertain too, even at long wavelengths. In a magnet one shift for all transitions is crude, and those within an ion's own shell, which colour many such crystals, are missing.", "The remaining notes are on the crystal's structure and ground state.", "Without a U, the gap in r²SCAN of a compound with moments on an open d shell can be several times too narrow."]}, "run_times": {"this_property": ["HSE06 single point with band energies (52 atoms, 8 k-points, bands at 4 k-points, spin-polarised): 1.8 min on 32 vCPUs (AMD EPYC).", "r²SCAN single point with independent-particle optics (52 atoms, 64 k-points, 503 bands, k·p interpolation between the k-points, spin-polarised): 6.4 min on 16 vCPUs (AMD EPYC).", "r²SCAN single point with independent-particle optics (52 atoms, 64 k-points, 1 k-point for the optics, 140 empty bands, spin-polarised): 3.1 min on 16 vCPUs (AMD EPYC).", "Together these used 3.5 vCPU-hours."]}}